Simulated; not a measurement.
{"formula": "KCd4SbP2", "space_group": "R-3m", "property": "Bader charges", "method": {"name": "r²SCAN+rVV10, with Bader's analysis of the density", "program": "our DFT code", "known_error": "In our tests on over 100 crystals, our DFT code's and VASP's mean charges of an element differed by 0.01 e in the median, and by about 0.3 e at most, in perchlorates, where our DFT code's match a calculation with all the electrons."}, "notes": ["Sites are numbered by element in the order of the structure's list, and are given only where an element's atoms differ by 0.05 e or more.", "A Bader charge is not an oxidation state: in a salt it's usually smaller, and in an alloy it also counts how the atoms share the space.", "Our own script averages the atoms' charges, and gives any maximum of the density on a bond between two like atoms of a non-metal or metalloid to those atoms.", "The values leave out spin–orbit coupling.", "The remaining notes are on the crystal's structure and ground state.", "With spin–orbit coupling a gap in r²SCAN+rVV10 is usually too narrow, so it needn't be nearer the real one than the gap without."], "caution": "The crystal's structure or ground state is in some doubt; see the notes after the results.", "structure": {"cell": {"a": 4.449, "c": 36.522}, "sites": [["K", "3a", 0, 0, 0], ["Cd", "6c", 0, 0, 0.2036], ["Cd", "6c", 0, 0, 0.4045], ["Sb", "3b", 0, 0, 0.5], ["P", "6c", 0, 0, 0.2741]], "relaxed_in": "r²SCAN+rVV10", "starting_structure": "a calculated one, made by putting other elements into a structure from the Materials Project or the Crystallography Open Database and relaxing it with the learned potential PET-OMat"}, "values": {"mean_charges_e": {"K": 0.78, "Cd": 0.5, "Sb": -0.75, "P": -1.02}, "charges_of_unlike_sites_e": {"Cd1": 0.46, "Cd2": 0.54}, "mean_basin_volumes_Å3": {"K": 20.9, "Cd": 23.0, "Sb": 33.5, "P": 31.1}}, "ground_state": {"method": "r²SCAN+rVV10", "program": "our DFT code", "energy_above_hull_meV_per_atom": 4, "magnetic_order": "none"}, "notes_on_the_results": {"notes": ["The remaining notes are on the crystal's structure and ground state.", "In r²SCAN+rVV10, a gap as narrow as this crystal's is often half the real one, or less."]}, "run_times": {"this_property": ["Our DFT code, r²SCAN+rVV10 single point with Bader charges (8 atoms, 196 k-points): 22 s on 4 vCPUs (Intel Xeon)."]}}